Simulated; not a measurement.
{"formula": "VPd6Au3", "space_group": "P2_1/m", "property": "relaxed structure and formation energy", "method": {"name": "r²SCAN", "program": "dft", "known_error": "On magnetic metals in our tests, it missed measured formation enthalpies by 0.08 eV per atom and volumes by 2% on average. Its competing phases and elements may have used any of our builds. Put on one zero, their energies agreed within 0.13 meV per atom in nine of ten, but about one magnetic run in fifty ended in another state."}, "notes": ["A learned potential took the relaxation's first steps, and DFT finished it. No distortion of lower symmetry was looked for, except any that an order of spins or orbitals brings, so the crystal may be unstable against one.", "The values with spin–orbit coupling rest on a further run, with no atom moved and the spins started along c. All the others leave it out.", "The hull is built from a list of measured and predicted phases of these elements, in the same method. Most of those were relaxed by a learned potential and then loosely by DFT, which in a few left the potential's cell as it was.", "In our tests the cohesive energies of 22 transition metals missed by 0.4 eV per atom on average, and a compound carries its elements' errors in proportion.", "The states at the Fermi level are averaged over about 0.1 eV.", "A label such as Pd1 counts that element's sites, in the structure's order.", "The formation energy is relative to bcc V, fcc Pd (ferromagnetic in r²SCAN, unlike the real metal; the moments lower that metal by about 10 meV per Pd atom) and fcc Au.", "Our list of phases has no other structure of this formula, so none was compared.", "r²SCAN can give a metal moments that are too large, or that the real one lacks, and can choose the wrong order."], "caution": "Some of these results are doubtful; see the notes after them.", "structure": {"cell": {"a": 8.752, "b": 4.004, "c": 8.875, "beta": 91.25}, "sites": [["V", "2e", 0.0549, 0.25, 0.3901], ["Pd", "2e", 0.134, 0.25, 0.6841], ["Pd", "2e", 0.3378, 0.25, 0.3045], ["Pd", "2e", 0.5533, 0.25, 0.8992], ["Pd", "2e", 0.772, 0.25, 0.5036], ["Pd", "2e", 0.8532, 0.25, 0.7965], ["Pd", "2e", 0.9517, 0.25, 0.1078], ["Au", "2e", 0.2469, 0.25, 0.999], ["Au", "2e", 0.4502, 0.25, 0.5992], ["Au", "2e", 0.6511, 0.25, 0.2041]], "relaxed_in": "r²SCAN", "before_relaxation": {"source": "a calculated one from the Alexandria database", "space_group": "P2_1/m", "cell": {"a": 8.78, "b": 4.029, "c": 9.033, "beta": 92.31}, "sites": [["V", "2e", 0.0624, 0.25, 0.3742], ["Pd", "2e", 0.1265, 0.25, 0.6771], ["Pd", "2e", 0.3403, 0.25, 0.3042], ["Pd", "2e", 0.5517, 0.25, 0.8996], ["Pd", "2e", 0.7803, 0.25, 0.5046], ["Pd", "2e", 0.8513, 0.25, 0.7968], ["Pd", "2e", 0.9521, 0.25, 0.1085], ["Au", "2e", 0.2472, 0.25, 0.9972], ["Au", "2e", 0.4481, 0.25, 0.5983], ["Au", "2e", 0.6536, 0.25, 0.2063]]}}, "values": {"formation_energy_eV_per_atom": -0.173, "energy_above_hull_meV_per_atom": 13, "cohesive_energy_eV_per_atom": 4.13, "band_gap_eV": 0.0, "states_at_fermi_level_per_eV_per_atom": 0.64, "unenhanced_sommerfeld_coefficient_mJ_per_K2_per_mol_of_atoms": 1.51, "density_g_per_cm3": 13.67, "volume_Å3_per_atom": 15.55, "magnetic_order": "ferromagnetic", "kind_of_order_is_decided_in_this_method": false, "net_moment_μB_per_formula_unit": 1.64, "formation_energy_with_spin_orbit_eV_per_atom": -0.177, "band_gap_with_spin_orbit_eV": 0.0, "states_at_fermi_level_with_spin_orbit_per_eV_per_atom": 0.64, "dimensions_of_bonding": 3, "is_polar": false, "nearest_neighbours_Å": {"V–Pd": 2.61, "Pd–Pd": 2.67, "Pd–Au": 2.77}, "neighbours": {"V": "10 Pd at 2.61 to 2.73 Å and 2 V at 2.97 Å [cuboctahedron]", "Pd1 and Pd4": "3 V at 2.67 to 2.69 Å, 5 Pd at 2.67 to 2.84 Å and 4 Au at 2.84 to 2.96 Å [cuboctahedron]", "Pd2": "1 V at 2.61 Å, 6 Pd (2 at 2.75, 2 at 2.81 and 2 at 2.87 Å) and 5 Au at 2.77 to 2.90 Å [cuboctahedron]", "Pd3": "7 Au at 2.79 to 2.84 Å and 5 Pd (1 at 2.80, 2 at 2.86 and 2 at 2.87 Å) [cuboctahedron]", "Pd5": "8 Pd at 2.67 to 2.88 Å, 2 V at 2.73 Å and 2 Au at 2.85 Å [cuboctahedron]", "Pd6": "1 V at 2.64 Å, 7 Pd at 2.75 to 2.91 Å and 4 Au (2 at 2.78 and 2 at 2.80 Å) [cuboctahedron]", "Au1": "10 Pd at 2.78 to 2.94 Å and 2 Au at 2.85 Å [cuboctahedron]", "Au2 and Au3": "8 Pd at 2.77 to 2.96 Å and 4 Au at 2.81 to 2.85 Å [cuboctahedron]"}, "shortest_distances_of_other_pairs_Å": {"V–Au": 3.87}, "lowest_mixture_of_other_formulas": [{"formula": "VPd6Au5", "space_group": "Immm", "share_of_atoms": 0.6, "formation_energy_eV_per_atom": -0.175, "structure_is_by_analogy": true}, {"formula": "VPd6Au", "space_group": "P4/mmm", "share_of_atoms": 0.4, "formation_energy_eV_per_atom": -0.204, "structure_is_from": "Alexandria"}], "energy_above_that_mixture_meV_per_atom": 13}, "notes_on_the_results": {"notes": ["The magnetic order is undecided, since an order that lay near or below parallel spins in rougher runs has no final run on this structure."]}, "run_times": {"relaxation_and_ground_state": ["The learned potential PET-OMat, first guess at the structure, which DFT may not use (20 atoms): 11 s on 4 vCPUs (AMD EPYC).", "r²SCAN single point (20 atoms, 36 k-points, spin-polarised): 58 s on 4 vCPUs (Intel Xeon).", "r²SCAN single point, 18 runs: from 19 s (20 atoms, 108 k-points, light settings) to 9.4 min (40 atoms, 150 k-points, spin-polarised) on 16 vCPUs, summing to 30 min.", "r²SCAN relaxation, 4 runs (spin-polarised): from 88 s (20 atoms, 126 k-points, 5 steps) to 12 min (40 atoms, 75 k-points, 14 steps) on 16 vCPUs (Intel Xeon), summing to 29 min.", "r²SCAN single point with band energies (20 atoms, 300 k-points, bands at 213 k-points, spin-polarised): 3.3 min on 16 vCPUs (Intel Xeon).", "r²SCAN single point with density of states (20 atoms, 72 k-points, 576-point k-mesh for the density of states, spin-polarised): 98 s on 16 vCPUs (Intel Xeon).", "r²SCAN+SOC single point with density of states (20 atoms, 72 k-points, 576-point k-mesh for the density of states): 5.3 min on 16 vCPUs (Intel Xeon).", "Together these used 19 vCPU-hours."]}}